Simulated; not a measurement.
{"material": "amorphous Al₂Zr₂O₇ on monolayer MoTe₂", "family": "amorphous insulators on monolayer channels", "design": {"channel": "MoTe2", "host": "Zr", "guest": "Al", "share": 0.5, "nitrogen": 0}, "what": "one periodic stack of amorphous Al₂Zr₂O₇ and monolayer MoTe₂, with two interfaces", "formula": "Al28Mo12Zr28H8O102Te24", "method": "A stack is periodic, with one perfect trigonal prismatic sheet of 12 formula units between the two faces of a film of the insulator. The film was melted and quenched alone by the learned potential PET-MAD, with every mass set to 25 u, and four hydrogens on each face, which extra anions balance (two H₂O in an oxide). Restraints kept it within 21 Å, the anions apart, and each hydrogen on an anion near its face. That potential, with D3's dispersion, laid the sheet on the film and set the stack's height. Then r²SCAN+rVV10 relaxed its atoms for up to about eight steps at Γ, and r²SCAN at one other k-point lined up the sheet and the film's middle by the potentials at their atoms. The insulator's edges are medians over 6 cells of the glass alone, which PET-MAD quenched and r²SCAN relaxed. They are from PBE0 with 1/ε∞ of exact exchange, in one snapshot of PET-MAD's zero-point and 300 K vibrations. The sheet is cut from the 2H crystal, as r²SCAN+rVV10 relaxes that. Its edges are the free sheet's in HSE06, each moved as spin–orbit coupling moves r²SCAN's. The code is our DFT code, but for the crystal, the spin–orbit shifts and the glass's ε∞, which are VASP's.", "check_against_measurements": {"summary": "This method failed its check, against 20 barriers for holes by photoemission on MoS₂ and WS₂ of one or more layers. A change of insulator was 1.31 eV off (root mean square), where 0.5 was allowed and predicting no change gives 1.28. The values were 1.0 eV off, and the worst, one each of TiO₂ and ZnO, 2.5 eV. Three changes of channel on silica were 0.95 eV off, against 0.57. Six conduction edges by internal photoemission were from 0.4 eV too low to 1.4 eV too high. These figures are from before hydrogen was tethered to the anions in the melt. The channel's gap, which the barrier for electrons subtracts, is unchecked, as are the density, the permittivity and the bonds.", "properties": {}}, "caveats": ["The barriers rest on the dipoles of the film's faces, which the potential and the assumed amount of hydrogen set, and the standard errors leave that out. The potential feels no long-range field, and nothing keeps a film unpolarised. So a stack's barriers are for the film's middle, between faces whose own can differ by 2 eV. An insulator that is grown on a sheet may meet it quite differently, and its screening of the sheet's gap isn't included.", "A stack has a gap if r²SCAN gives it over 0.3 eV at its one k-point. The others are averaged in, and the mean is unsound if they are the majority.", "By our own rule, a cell is partly crystallised if its cations' strongest Bragg peak is over half a perfect crystal's. Glassy ones have 0.15 to 0.4 of it, and some lie between.", "The hybrid's gaps of these glasses can miss those of real films by about 2 eV either way. Silica's is 9.9 eV against a measured 8.9 (Afanas'ev and Stesmans, 2000).", "The quick quench leaves defects in some films, such as molecules of water, or silicon with under four anions."], "this_stack": {"electron_barrier_ev": 1.675, "hole_barrier_ev": 3.285, "r2scan_gap_at_one_k_point_ev": 1.475}, "mean_of_all_stacks": {"electron_barrier_ev": 1.435, "hole_barrier_ev": 3.525, "percent_with_a_gap": 100.0}, "partly_crystallised": false, "strongest_bragg_peak_of_the_cations": 0.349, "closest_pair_across_without_hydrogen": {"atoms": "Te–O", "angstrom": 3.16}, "hydrogens_on_no_anion": 0, "quench_ps": 13.8, "structure_from_learned_potential": {"lattice_angstrom": [[12.271, 0.0, 0.0], [-6.135, 10.627, 0.0], [0.0, 0.0, 24.892]], "sites_fractional": [["Mo", 0.1661, 0.6535, 0.0668], ["Te", 0.8304, 0.3166, 0.9945], ["Te", 0.8314, 0.3193, 0.1389], ["Mo", 0.3318, 0.9863, 0.0673], ["Te", 0.9999, 0.6523, 0.9939], ["Te", 0.9977, 0.6512, 0.1383], ["Mo", 0.164, 0.1516, 0.0671], ["Te", 0.8333, 0.8177, 0.9961], ["Te", 0.8356, 0.82, 0.14], ["Mo", 0.33, 0.4843, 0.0694], ["Te", 0.9966, 0.15, 0.9941], ["Te", 0.9985, 0.1521, 0.1396], ["Mo", 0.4991, 0.8229, 0.0691], ["Te", 0.1651, 0.4839, 0.9961], ["Te", 0.1593, 0.4845, 0.1388], ["Mo", 0.4987, 0.3194, 0.0671], ["Te", 0.1661, 0.9867, 0.9944], ["Te", 0.1651, 0.9858, 0.1396], ["Mo", 0.6684, 0.6526, 0.0685], ["Te", 0.3309, 0.3204, 0.9958], ["Te", 0.3307, 0.315, 0.1397], ["Mo", 0.8322, 0.9851, 0.068], ["Te", 0.4966, 0.6531, 0.9994], ["Te", 0.5027, 0.6558, 0.1397], ["Mo", 0.6648, 0.1521, 0.0676], ["Te", 0.3334, 0.8204, 0.9949], ["Te", 0.3299, 0.8201, 0.1403], ["Mo", 0.8321, 0.4851, 0.0662], ["Te", 0.4987, 0.1521, 0.9945], ["Te", 0.4982, 0.1528, 0.1393], ["Mo", 0.0008, 0.8193, 0.0672], ["Te", 0.6649, 0.486, 0.9947], ["Te", 0.6666, 0.4843, 0.1393], ["Mo", 0.9962, 0.3163, 0.0669], ["Te", 0.6656, 0.9848, 0.9961], ["Te", 0.6674, 0.9886, 0.1406], ["O", 0.0029, 0.7567, 0.761], ["O", 0.4944, 0.2389, 0.4636], ["O", 0.9351, 0.1382, 0.8367], ["Zr", 0.065, 0.1804, 0.7837], ["O", 0.5332, 0.1013, 0.5375], ["Zr", 0.9052, 0.3169, 0.5681], ["Al", 0.0454, 0.797, 0.493], ["Zr", 0.2032, 0.1486, 0.3524], ["Zr", 0.8671, 0.0768, 0.6519], ["Zr", 0.9426, 0.1251, 0.4515], ["O", 0.2055, 0.1869, 0.8252], ["O", 0.7748, 0.3966, 0.5811], ["O", 0.6969, 0.5249, 0.3739], ["Al", 0.3387, 0.1046, 0.4606], ["O", 0.1498, 0.4742, 0.5627], ["O", 0.3546, 0.0059, 0.4145], ["O", 0.4319, 0.9177, 0.3475], ["O", 0.6218, 0.6408, 0.2858], ["O", 0.4873, 0.5449, 0.5661], ["Al", 0.0881, 0.5691, 0.3661], ["Al", 0.3065, 0.8483, 0.3979], ["Al", 0.0915, 0.804, 0.3212], ["O", 0.4319, 0.2444, 0.7922], ["O", 0.1355, 0.7069, 0.8353], ["O", 0.2004, 0.2479, 0.2917], ["Al", 0.4269, 0.7881, 0.499], ["O", 0.8852, 0.9169, 0.4646], ["Al", 0.0918, 0.7719, 0.6094], ["O", 0.2163, 0.3376, 0.389], ["Zr", 0.3612, 0.8033, 0.6391], ["O", 0.3424, 0.6263, 0.5096], ["O", 0.0832, 0.1344, 0.5132], ["O", 0.8, 0.7487, 0.7552], ["O", 0.1714, 0.74, 0.3607], ["O", 0.9733, 0.0231, 0.6051], ["O", 0.5791, 0.6877, 0.7801], ["O", 0.7733, 0.1577, 0.6066], ["Zr", 0.3807, 0.2983, 0.6359], ["O", 0.7112, 0.7317, 0.558], ["Zr", 0.1982, 0.0367, 0.693], ["O", 0.6363, 0.4911, 0.7725], ["O", 0.3944, 0.1435, 0.6725], ["O", 0.7677, 0.7755, 0.3844], ["O", 0.3382, 0.5051, 0.2422], ["O", 0.4892, 0.7783, 0.2696], ["O", 0.0547, 0.0116, 0.7444], ["O", 0.4947, 0.4007, 0.6953], ["Al", 0.5525, 0.3311, 0.7439], ["O", 0.1172, 0.3781, 0.7875], ["O", 0.4388, 0.8096, 0.8376], ["O", 0.7081, 0.9158, 0.6005], ["O", 0.3843, 0.9921, 0.858], ["O", 0.1033, 0.5177, 0.4308], ["Al", 0.5224, 0.9813, 0.8456], ["O", 0.9443, 0.728, 0.3541], ["Zr", 0.7414, 0.7569, 0.8368], ["Al", 0.8686, 0.503, 0.6335], ["Zr", 0.8579, 0.9098, 0.5521], ["O", 0.9695, 0.4391, 0.6342], ["O", 0.2727, 0.3851, 0.5023], ["O", 0.472, 0.8435, 0.5657], ["Al", 0.1277, 0.2886, 0.5409], ["O", 0.8045, 0.0301, 0.513], ["Al", 0.8525, 0.5546, 0.5302], ["Al", 0.4733, 0.0786, 0.3631], ["Al", 0.0315, 0.7727, 0.8324], ["O", 0.1302, 0.4974, 0.3176], ["O", 0.6766, 0.0278, 0.3124], ["O", 0.9884, 0.3874, 0.8851], ["O", 0.2253, 0.2278, 0.6921], ["O", 0.1133, 0.9213, 0.8596], ["Al", 0.3268, 0.5091, 0.559], ["Zr", 0.3922, 0.072, 0.5926], ["O", 0.9551, 0.4851, 0.5145], ["Al", 0.2382, 0.4825, 0.7442], ["O", 0.5732, 0.9028, 0.477], ["O", 0.2635, 0.6262, 0.7742], ["O", 0.5065, 0.9926, 0.7748], ["O", 0.8948, 0.2454, 0.3943], ["O", 0.0201, 0.2489, 0.6013], ["O", 0.0008, 0.1946, 0.7034], ["O", 0.1615, 0.6736, 0.6322], ["O", 0.4173, 0.5539, 0.3346], ["Zr", 0.961, 0.8892, 0.393], ["O", 0.6328, 0.1788, 0.3794], ["O", 0.9245, 0.5056, 0.3791], ["Al", 0.6155, 0.5922, 0.5218], ["Zr", 0.304, 0.831, 0.7874], ["Al", 0.787, 0.0136, 0.8542], ["O", 0.2722, 0.0452, 0.5216], ["Al", 0.5392, 0.5472, 0.7361], ["O", 0.2573, 0.9764, 0.7629], ["Zr", 0.6444, 0.0208, 0.5535], ["O", 0.2291, 0.1057, 0.6096], ["O", 0.6698, 0.047, 0.8719], ["Al", 0.316, 0.3474, 0.4416], ["O", 0.4726, 0.426, 0.4134], ["O", 0.4851, 0.2725, 0.5784], ["O", 0.8653, 0.6885, 0.8487], ["O", 0.3811, 0.4956, 0.7626], ["Zr", 0.6933, 0.8571, 0.4408], ["Zr", 0.6316, 0.2963, 0.5232], ["O", 0.2582, 0.8962, 0.6105], ["O", 0.9034, 0.6569, 0.4686], ["O", 0.7663, 0.2378, 0.5064], ["O", 0.1057, 0.7765, 0.2548], ["O", 0.5967, 0.656, 0.4601], ["Al", 0.1361, 0.0447, 0.5515], ["O", 0.5654, 0.7842, 0.3758], ["O", 0.8421, 0.9086, 0.6868], ["Al", 0.5523, 0.8831, 0.3282], ["Zr", 0.5839, 0.0803, 0.7079], ["O", 0.0955, 0.8898, 0.437], ["O", 0.0272, 0.0812, 0.3867], ["O", 0.7761, 0.0239, 0.4063], ["O", 0.178, 0.4432, 0.6796], ["Al", 0.1382, 0.5223, 0.631], ["O", 0.562, 0.6306, 0.8745], ["Zr", 0.8331, 0.5885, 0.7649], ["Zr", 0.1081, 0.5192, 0.8357], ["O", 0.8192, 0.5321, 0.6921], ["O", 0.0003, 0.2896, 0.4959], ["O", 0.7218, 0.0371, 0.7069], ["Zr", 0.2686, 0.0619, 0.832], ["O", 0.6349, 0.255, 0.7271], ["O", 0.1269, 0.7368, 0.5285], ["Zr", 0.5791, 0.337, 0.3966], ["O", 0.9295, 0.6399, 0.5914], ["Zr", 0.677, 0.8403, 0.7252], ["Al", 0.9465, 0.8539, 0.7198], ["O", 0.0552, 0.861, 0.6641], ["Zr", 0.4137, 0.6364, 0.8278], ["Al", 0.8556, 0.5967, 0.3978], ["O", 0.9265, 0.4912, 0.7947], ["O", 0.2662, 0.5504, 0.875], ["Al", 0.1323, 0.2849, 0.6578], ["Al", 0.4757, 0.626, 0.2711], ["Zr", 0.1609, 0.6018, 0.5012], ["O", 0.0211, 0.8792, 0.546], ["O", 0.7927, 0.8911, 0.8905], ["Zr", 0.8973, 0.3751, 0.4436], ["O", 0.3061, 0.7739, 0.4564], ["O", 0.2726, 0.1863, 0.4303], ["O", 0.5229, 0.812, 0.6765], ["Zr", 0.5586, 0.7173, 0.6146], ["O", 0.7369, 0.3899, 0.4465], ["O", 0.5053, 0.0119, 0.6341], ["O", 0.356, 0.6253, 0.6168], ["O", 0.2544, 0.3483, 0.6004], ["O", 0.6856, 0.4997, 0.522], ["Al", 0.7447, 0.1266, 0.3668], ["O", 0.1246, 0.9612, 0.3324], ["O", 0.3214, 0.8321, 0.7116], ["Zr", 0.2336, 0.4174, 0.3188], ["Zr", 0.5866, 0.6124, 0.379], ["O", 0.7421, 0.9145, 0.7971], ["O", 0.6028, 0.6543, 0.6788], ["O", 0.4388, 0.2, 0.3463], ["H", 0.3137, 0.4808, 0.2054], ["H", 0.4553, 0.8034, 0.2401], ["H", 0.7029, 0.6916, 0.2699], ["H", 0.1111, 0.7031, 0.2462], ["H", 0.3834, 0.2867, 0.7974], ["H", 0.555, 0.6148, 0.9127], ["H", 0.9604, 0.2995, 0.878], ["H", 0.8727, 0.401, 0.7927]]}, "structure_after_r2scan": {"lattice_angstrom": [[12.271, 0.0, 0.0], [-6.135, 10.627, 0.0], [0.0, 0.0, 24.892]], "sites_fractional": [["Mo", 0.167, 0.6, 0.0672], ["Te", 0.8201, 0.2639, 0.9923], ["Te", 0.8224, 0.2664, 0.1418], ["Mo", 0.3127, 0.9242, 0.0686], ["Te", 0.9902, 0.6005, 0.9988], ["Te", 0.9889, 0.599, 0.1349], ["Mo", 0.1665, 0.1012, 0.0678], ["Te", 0.8243, 0.7662, 0.9937], ["Te", 0.8265, 0.7682, 0.1433], ["Mo", 0.3107, 0.4216, 0.0697], ["Te", 0.9875, 0.0972, 0.9987], ["Te", 0.9882, 0.0992, 0.1355], ["Mo", 0.49, 0.781, 0.0689], ["Te", 0.1563, 0.4311, 0.9937], ["Te", 0.1484, 0.4304, 0.1408], ["Mo", 0.4898, 0.2793, 0.0685], ["Te", 0.158, 0.935, 0.9938], ["Te", 0.1568, 0.936, 0.1424], ["Mo", 0.6724, 0.6007, 0.0691], ["Te", 0.323, 0.2684, 0.9939], ["Te", 0.3221, 0.2652, 0.1432], ["Mo", 0.8108, 0.9205, 0.068], ["Te", 0.4901, 0.6003, 0.0046], ["Te", 0.4962, 0.6053, 0.1348], ["Mo", 0.666, 0.1, 0.0681], ["Te", 0.3239, 0.7687, 0.9933], ["Te", 0.3212, 0.7667, 0.1425], ["Mo", 0.812, 0.4215, 0.067], ["Te", 0.4893, 0.1014, 0.0002], ["Te", 0.4899, 0.1012, 0.1365], ["Mo", 0.9912, 0.7785, 0.0682], ["Te", 0.6561, 0.434, 0.9933], ["Te", 0.6586, 0.4325, 0.1427], ["Mo", 0.9864, 0.2742, 0.0667], ["Te", 0.6552, 0.9328, 0.9938], ["Te", 0.6576, 0.9357, 0.1429], ["O", 0.0053, 0.7683, 0.7606], ["O", 0.495, 0.2478, 0.4644], ["O", 0.9401, 0.1491, 0.8382], ["Zr", 0.0679, 0.1915, 0.7843], ["O", 0.5364, 0.1133, 0.5403], ["Zr", 0.9065, 0.3297, 0.5693], ["Al", 0.0457, 0.8115, 0.4915], ["Zr", 0.2114, 0.1575, 0.3516], ["Zr", 0.8717, 0.0884, 0.6515], ["Zr", 0.9485, 0.1382, 0.4498], ["O", 0.2123, 0.2007, 0.8226], ["O", 0.776, 0.4088, 0.5818], ["O", 0.6972, 0.5329, 0.3749], ["Al", 0.3384, 0.1147, 0.4615], ["O", 0.1505, 0.4823, 0.5621], ["O", 0.3561, 0.016, 0.4157], ["O", 0.4316, 0.9263, 0.3482], ["O", 0.6202, 0.6444, 0.288], ["O", 0.4894, 0.5572, 0.5672], ["Al", 0.0891, 0.5795, 0.3681], ["Al", 0.3071, 0.8584, 0.399], ["Al", 0.0938, 0.8123, 0.3201], ["O", 0.4376, 0.2573, 0.7915], ["O", 0.1366, 0.7191, 0.8358], ["O", 0.2085, 0.2599, 0.293], ["Al", 0.4311, 0.8013, 0.4999], ["O", 0.8875, 0.9284, 0.4633], ["Al", 0.0935, 0.7857, 0.6065], ["O", 0.2152, 0.3485, 0.3907], ["Zr", 0.3631, 0.8177, 0.6399], ["O", 0.3439, 0.6402, 0.5115], ["O", 0.0867, 0.1502, 0.5119], ["O", 0.8021, 0.7606, 0.7545], ["O", 0.1716, 0.7499, 0.3625], ["O", 0.9808, 0.0377, 0.6027], ["O", 0.5818, 0.701, 0.7798], ["O", 0.7741, 0.1704, 0.6082], ["Zr", 0.3838, 0.3141, 0.6364], ["O", 0.7113, 0.7462, 0.5564], ["Zr", 0.1997, 0.0487, 0.6921], ["O", 0.6394, 0.5058, 0.7729], ["O", 0.3965, 0.1621, 0.6722], ["O", 0.7691, 0.7822, 0.3851], ["O", 0.3378, 0.5113, 0.245], ["O", 0.4891, 0.7845, 0.2697], ["O", 0.0573, 0.0226, 0.7433], ["O", 0.4993, 0.4166, 0.6954], ["Al", 0.5575, 0.3466, 0.7436], ["O", 0.1196, 0.3857, 0.7881], ["O", 0.4397, 0.8208, 0.8329], ["O", 0.7155, 0.933, 0.5995], ["O", 0.3874, 0.0021, 0.8523], ["O", 0.1056, 0.531, 0.433], ["Al", 0.5259, 0.9925, 0.8398], ["O", 0.9462, 0.7385, 0.3529], ["Zr", 0.7428, 0.7675, 0.8377], ["Al", 0.871, 0.518, 0.6332], ["Zr", 0.8602, 0.9226, 0.5508], ["O", 0.9734, 0.455, 0.6338], ["O", 0.2758, 0.3988, 0.5025], ["O", 0.4805, 0.8582, 0.5661], ["Al", 0.1287, 0.3041, 0.5404], ["O", 0.8098, 0.0444, 0.5113], ["Al", 0.8531, 0.5674, 0.5293], ["Al", 0.4725, 0.0872, 0.3633], ["Al", 0.0329, 0.785, 0.8322], ["O", 0.1299, 0.5072, 0.3195], ["O", 0.6755, 0.039, 0.3127], ["O", 0.9884, 0.3895, 0.8823], ["O", 0.2291, 0.2431, 0.6923], ["O", 0.1179, 0.9358, 0.8567], ["Al", 0.3293, 0.5213, 0.5595], ["Zr", 0.393, 0.0863, 0.5937], ["O", 0.9561, 0.4985, 0.5152], ["Al", 0.2378, 0.4917, 0.7446], ["O", 0.5765, 0.915, 0.4761], ["O", 0.2583, 0.6305, 0.7765], ["O", 0.5096, 0.0029, 0.7686], ["O", 0.8946, 0.2569, 0.3948], ["O", 0.0212, 0.261, 0.6016], ["O", 0.0045, 0.2048, 0.7032], ["O", 0.1657, 0.6864, 0.6237], ["O", 0.4164, 0.5657, 0.3372], ["Zr", 0.9627, 0.9003, 0.3911], ["O", 0.6321, 0.1888, 0.3795], ["O", 0.9254, 0.5162, 0.3808], ["Al", 0.6159, 0.6045, 0.5219], ["Zr", 0.2988, 0.8364, 0.7872], ["Al", 0.7907, 0.0241, 0.8544], ["O", 0.2718, 0.0574, 0.5227], ["Al", 0.5427, 0.5621, 0.736], ["O", 0.2606, 0.9862, 0.7594], ["Zr", 0.6525, 0.0362, 0.5516], ["O", 0.2318, 0.1213, 0.6096], ["O", 0.6709, 0.0563, 0.868], ["Al", 0.3163, 0.3573, 0.442], ["O", 0.473, 0.4347, 0.4137], ["O", 0.4867, 0.2863, 0.5782], ["O", 0.8675, 0.6997, 0.8477], ["O", 0.3835, 0.5096, 0.7621], ["Zr", 0.6956, 0.8677, 0.4396], ["Zr", 0.6313, 0.3072, 0.5247], ["O", 0.2592, 0.9111, 0.6119], ["O", 0.9046, 0.6699, 0.4675], ["O", 0.7668, 0.2476, 0.5081], ["O", 0.1064, 0.7764, 0.2549], ["O", 0.5946, 0.6671, 0.4604], ["Al", 0.1345, 0.059, 0.5529], ["O", 0.5704, 0.7966, 0.3747], ["O", 0.8458, 0.9187, 0.6847], ["Al", 0.5522, 0.8926, 0.3271], ["Zr", 0.599, 0.1011, 0.7063], ["O", 0.0972, 0.9035, 0.4355], ["O", 0.0323, 0.092, 0.3855], ["O", 0.781, 0.0349, 0.4048], ["O", 0.1778, 0.4553, 0.6798], ["Al", 0.1435, 0.5363, 0.63], ["O", 0.5621, 0.649, 0.8757], ["Zr", 0.8356, 0.5998, 0.7655], ["Zr", 0.1095, 0.5292, 0.8377], ["O", 0.8226, 0.5491, 0.6916], ["O", 0.9997, 0.3016, 0.4958], ["O", 0.7317, 0.0502, 0.7074], ["Zr", 0.2735, 0.0739, 0.8289], ["O", 0.6438, 0.2744, 0.7268], ["O", 0.1283, 0.7541, 0.5273], ["Zr", 0.5805, 0.3454, 0.3974], ["O", 0.9301, 0.6533, 0.5901], ["Zr", 0.6826, 0.8528, 0.7252], ["Al", 0.9486, 0.8638, 0.719], ["O", 0.0568, 0.8726, 0.6627], ["Zr", 0.4142, 0.6464, 0.8279], ["Al", 0.8569, 0.609, 0.3971], ["O", 0.9291, 0.5035, 0.795], ["O", 0.2688, 0.5663, 0.8767], ["Al", 0.135, 0.298, 0.658], ["Al", 0.4762, 0.6325, 0.2725], ["Zr", 0.163, 0.6173, 0.5032], ["O", 0.022, 0.8926, 0.5447], ["O", 0.7971, 0.9016, 0.8907], ["Zr", 0.8986, 0.3858, 0.445], ["O", 0.309, 0.7857, 0.4575], ["O", 0.2735, 0.1967, 0.4307], ["O", 0.5285, 0.8284, 0.6756], ["Zr", 0.5601, 0.732, 0.6146], ["O", 0.7366, 0.3979, 0.4479], ["O", 0.4993, 0.0232, 0.6386], ["O", 0.3567, 0.6373, 0.6176], ["O", 0.2557, 0.3616, 0.6005], ["O", 0.6868, 0.5128, 0.5217], ["Al", 0.7456, 0.1372, 0.3669], ["O", 0.1286, 0.9703, 0.3307], ["O", 0.3027, 0.815, 0.7114], ["Zr", 0.2334, 0.427, 0.3202], ["Zr", 0.5858, 0.6201, 0.3797], ["O", 0.7498, 0.9265, 0.7969], ["O", 0.6058, 0.6683, 0.6782], ["O", 0.435, 0.2066, 0.3475], ["H", 0.319, 0.4721, 0.2101], ["H", 0.4533, 0.8059, 0.2395], ["H", 0.7012, 0.6874, 0.271], ["H", 0.1094, 0.7014, 0.2468], ["H", 0.3879, 0.2982, 0.7977], ["H", 0.5516, 0.6364, 0.9144], ["H", 0.9644, 0.3017, 0.8766], ["H", 0.8751, 0.413, 0.7929]]}, "definitions": "The barrier for holes is the channel's valence edge less the insulator's, and that for electrons is the insulator's conduction edge less the channel's. By our own rule, the glass's valence edge passes over one filled level for every 20 anions, which in oxides usually puts it 0.2 to 0.7 eV under the highest, and with nitrogen can put it further. Its conduction edge passes over up to as many empty levels that are spread over fewer than ten atoms.", "run_times": ["r²SCAN and HSE06 on the channel in our DFT code, 2 runs (3 to 12 atoms): 17 to 235 s each on 16 vCPUs (AMD EPYC, Intel Xeon).", "melt, quench and vibrations of the glass with PET-MAD, 6 runs (110 atoms): 1,083 to 4,447 s each on 4 vCPUs (AMD EPYC, Intel Xeon).", "r²SCAN relaxation of the glass in our DFT code, 6 runs (110 atoms): 102 to 348 s each on 16 vCPUs (AMD EPYC, Intel Xeon).", "levels of the glass in our DFT code, once with HSE06 and twice with dielectric-dependent PBE0, 6 runs (110 atoms): 188 to 1,112 s each on 16 vCPUs (AMD EPYC, Intel Xeon).", "melt and quench of the film with PET-MAD, 16 runs (166 atoms): 1,392 to 5,990 s each on 4 vCPUs (AMD EPYC, Intel Xeon).", "relaxation of the sheet on the film with PET-MAD and D3, 16 runs (202 atoms): 452 to 1,607 s each on 4 vCPUs (AMD EPYC).", "r²SCAN+rVV10 relaxation of the stack in our DFT code, 16 runs (202 atoms): 108 to 509 s each on 16 vCPUs (AMD EPYC, Intel Xeon)."]}